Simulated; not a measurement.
{"property": "adsorption energy", "adsorbate": "AsH3", "adsorbate_name": "arsine", "adsorbate_formula": "H3As", "surface": "a free monolayer of MoS₂", "series": ["Adsorption of the hydrides of Ge, As, Se and Br on a free monolayer of MoS₂, changing the element", "Adsorption of the hydrides of group 15 on a free monolayer of MoS₂, changing the element", "Adsorption of the compounds MH3 on a free monolayer of MoS₂, changing the central atom M", "Adsorption of AsH3 on layered materials, changing the material"], "definition": "The energy of the slab with one adsorbate, less those of the relaxed clean slab and the free adsorbate, so that a negative one means binding. It has no zero-point, thermal or spin–orbit term.", "method": "Plane-wave PAW DFT, with a dipole correction and Gaussian smearing of 0.01 eV, extrapolated to none. r²SCAN+rVV10 relaxed the slabs at a cutoff of 570 eV with a shifted 2×2 mesh. rev-vdW-DF2, RPBE-D3, HSE06-D3 and ωB97M-V are self-consistent single points on those structures, at 510 eV (570 for ωB97M-V). D3 is the dftd3 library's, with zero damping for RPBE and Becke–Johnson damping for HSE06. The free adsorbate is in a box, at Γ. The DFT code's cutoffs are the middle of a smooth edge, and its single points have its search for lower electronic states. The slab's runs have no spin, and that with the adsorbate was tested for a magnetic state.", "slab": "The sheet has the bulk crystal's lattice, and one atom is held so that it can't drift. Its cell has 32 S and 16 Mo, and one adsorbate on one side, which is 0.72 per nm².", "search": "The learned potential PET-MAD with D3 proposed poses from 80 starts and 48 further moves. DFT took a few steps in 10 trials, and went on to relax 4. The search was for the whole molecule, and didn't look for its reactions, whose products may lie much lower. Starts were put in contact, so a barrier may lie between the gas and a structure here.", "known_errors": "Against 9 measured energies of hydrocarbons, N₂ and CO on graphite or graphene, r²SCAN+rVV10 passed our check. It missed them by 0.01 eV on average (3% of their mean), and changes between like cases by 0.02 eV (7%). The other methods' errors in the energies were 6% in rev-vdW-DF2 and 6% in RPBE-D3. None of those adsorbates had As, so this case counts as unchecked. In 76 adsorptions of molecules on silicon and, less often, its oxide and nitride, mostly weak ones, the mean differences from our values corrected to CCSD(T) were 8% (0.05 eV) for r²SCAN+rVV10, 10% for rev-vdW-DF2, 12% for ωB97M-V, 15% for RPBE-D3 and 17% for HSE06-D3. In 70 random cases, two searches that were at least as thorough as this one differed by over 0.05 eV in five (by up to 1.2 eV, or about 50%), and in a sixth only one of them found a minimum with the molecule whole. So a lower structure is missed in a few per cent or more. In 25 cases, 1.3 to 2 times the area moved the energy by 0.02 eV on average (1%), and 0.19 at most. In 27 cases on nine crystalline faces, a slab half as thick again moved it by 0.01 eV on average (1%) and 0.08 at most, but on rutile TiO₂(110) the thickness moved it by up to 0.3 eV (12%).", "adsorption_energy_eV": {"r²SCAN+rVV10": -0.19, "rev-vdW-DF2": -0.19, "RPBE-D3": -0.23, "HSE06-D3": -0.33, "ωB97M-V": -0.23}, "agreement": "The 5 functionals agree on the sign. They span 0.14 eV, or 74% of r²SCAN+rVV10's value.", "in_r²SCAN+rVV10": {"geometry": {"about": "A bond here is a distance within 0.4 Å of the sum of two covalent radii, or 0.3 Å with H.", "binding": "No atom of it is within bonding distance of the surface, and it has no ordinary hydrogen bond.", "pair_that_comes_nearest_to_a_bond_ang": {"adsorbate As to surface S": 3.5}, "height_of_its_lowest_As_over_the_outermost_S_ang": 3.3, "its_most_changed_bonds_free_and_adsorbed_ang": {"As–H": [[1.516, 1.519], [1.516, 1.517], [1.516, 1.517]]}, "largest_move_in_the_slab_but_for_H_ang": {"S": 0.01}, "shortest_distance_to_its_periodic_images_ang": 10.66}, "parts_of_the_energy_eV": {"straining_the_slab": 0.0, "straining_the_adsorbate": 0.0, "joining_the_two_in_those_shapes": -0.19}, "rVV10's_term_within_the_whole_eV": -0.13, "bader_charges_e": {"net_on_the_adsorbate's_atoms": 0.01}, "dipole_of_the_free_adsorbate_debye": 0.24, "shift_of_the_vacuum_level_on_adsorption_eV": -0.05, "vibrations": {"about": "Harmonic and unscaled. The slab is fixed. Modes against the surface are rough, and those under 100 cm⁻¹ aren't listed.", "free_per_cm": [2204, 2204, 2187, 1021, 1020, 929], "adsorbed_per_cm": [2197, 2191, 2172, 1013, 1011, 920, 151, 140], "change_of_zero_point_energy_on_adsorption_eV": 0.02}, "structure": {"about": "In Å, from the slab's nearest atom, with z along the outward normal.", "cell_ang": [[12.693, 0.0, 0.0], [-6.346, 10.992, 0.0], [0.0, 0.0, 20.0]], "adsorbate": ["As 0.90 0.75 3.30", "H -0.36 1.52 2.99", "H 0.14 -0.56 3.38", "H 0.75 0.99 4.80"], "nearest_atoms_of_the_slab": ["S 0.00 0.00 0.00", "S -1.58 2.75 0.01", "S 1.59 2.75 0.01", "S 3.17 0.00 0.01", "S 1.59 -2.75 0.01", "S -3.17 0.00 0.01", "S -1.58 -2.75 0.01", "Mo -1.59 0.92 -1.55", "Mo 1.59 0.92 -1.55", "S 0.00 5.50 0.01"]}}, "orbital_levels_from_the_vacuum_eV": {"about": "A thin slab's edges differ from a thick crystal's, and may be those of either face. An empty level within 1.2 eV of the vacuum is left out.", "r²SCAN+rVV10": {"clean_slab_over_the_whole_zone": {"highest_filled": -6.16, "lowest_empty": -4.4}, "free_adsorbate": {"highest_filled": -7.06}, "clean_slab_on_the_mesh": {"highest_filled": -6.19, "lowest_empty": -4.34}, "with_the_adsorbate_on_the_mesh": {"highest_filled": -6.12, "lowest_empty": -4.28, "shares_of_those_on_the_adsorbate": [0.01, 0.0]}}, "HSE06": {"clean_slab_over_the_whole_zone": {"highest_filled": -6.38, "lowest_empty": -4.23}, "free_adsorbate": {"highest_filled": -7.54}, "clean_slab_on_the_mesh": {"highest_filled": -6.44, "lowest_empty": -4.16}, "with_the_adsorbate_on_the_mesh": {"highest_filled": -6.4, "lowest_empty": -4.12, "shares_of_those_on_the_adsorbate": [0.0, 0.0]}}}, "runs_below": "They are those on the slab with its adsorbate, and any that ran out of memory. The references' had like inputs, and are left out with their warnings. The first steps were stopped after six on purpose, which the DFT code can call a failure.", "run_times": ["search for poses with the learned potential PET-MAD-S 1.6.0 and D3 (52 atoms): 278 s on 16 vCPUs (AMD EPYC).", "r²SCAN+rVV10 first steps from several poses in the DFT code, 3 runs (52 atoms): 286 to 540 s each on 8 vCPUs (AMD EPYC).", "r²SCAN+rVV10 relaxation, 4 runs (52 atoms): 44 to 58 s each on 8 vCPUs (AMD EPYC).", "r²SCAN+rVV10 forces at displaced structures, for vibrations, in the DFT code (52 atoms): 832 s on 8 vCPUs (AMD EPYC).", "r²SCAN+rVV10 single point, 2 runs (52 atoms): 451 to 518 s each on 8 vCPUs (AMD EPYC).", "rev-vdW-DF2 and RPBE single points (52 atoms): 58 s on 8 vCPUs (AMD EPYC).", "HSE06 single point (52 atoms): 22 s on one H100.", "ωB97M-V single point (52 atoms): 33 s on one H200."]}